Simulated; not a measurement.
{"formula": "LiNbO3", "space_group": "R3c", "property": "spin–orbit splittings at the band edges", "method": {"name": "r²SCAN with spin–orbit coupling", "program": "dft", "known_error": "In our tests on 11 semiconductors with no atom heavier than tellurium, r²SCAN's split-off energies were typically 5% under the measured ones (in Carrier and Wei, arXiv:cond-mat/0403409), while its gaps are usually too narrow, and its spin splittings have had only one test against measurement (Sakano et al., arXiv:1205.3005)."}, "notes": ["The bands, and so the gap, were made self-consistent with spin–orbit coupling, with no atom moved.", "Coordinates of k are in the reciprocal axes of the conventional cell.", "The remaining notes are on the crystal's structure and ground state.", "In a wide-gap oxide of Ti, V, Nb, Ta, Mo or W, the gap in r²SCAN is typically 0 to 15% below the measured edge of absorption, by our tests."], "structure": {"cell": {"a": 5.138, "c": 13.885}, "sites": [["Li", "6a", 0, 0, 0], ["Nb", "6a", 0, 0, 0.218], ["O", "18b", 0.0448, 0.3436, 0.281]], "relaxed_in": "r²SCAN", "starting_structure": "a calculated one from the Materials Project"}, "values": {"r²SCAN_gap_without_the_coupling_eV": 4.0, "r²SCAN_gap_with_the_coupling_eV": 3.96, "valence_top_at": "near k = (0, 0, 0.5)", "conduction_bottom_at": "near k = (0.24, 0.38, 1)", "valence_spin_splitting_meV": 2, "conduction_spin_splitting_meV": 57}, "measured": ["Measured: band gap 4.0 eV (trigonal).", "Measured: band gap 4.19 eV (ultraviolet reflectivity).", "Measured: optical gap 3.94 eV (ferroelectric, congruent, UV-VIS absorption)."], "ground_state": {"method": "r²SCAN", "program": "dft", "energy_above_hull_meV_per_atom": 0, "magnetic_order": "none"}, "notes_on_the_results": {"notes": ["Without the coupling, neither edge is a threefold level that lies clear of the other bands, so no split-off energy is given.", "Spins at the valence edge: the band's two branches lie 2.3 meV apart. The edge is a valley away from the k-points at which time reversal makes them meet, so it has no linear coefficient.", "Spins at the conduction edge: the band's two branches lie 57 meV apart. The edge is a valley away from the k-points at which time reversal makes them meet, so it has no linear coefficient. Of such points the band comes nearest to the edge at Γ, 73 meV higher, near which its branches part by 2αk, with α of 0.12 eV Å along [0 0 1] and next to nothing across it.", "The remaining notes are on the crystal's structure and ground state.", "The crystal's relaxation began in space group P1 with 40 atoms in the primitive cell, and ended within 0.03 Å of the higher symmetry of space group R3c."]}, "run_times": {"this_property": ["r²SCAN+SOC single point with band energies (10 atoms, 108 k-points, with a search for the band edges over many further k-points): 11 s on 16 vCPUs (AMD EPYC)."]}}